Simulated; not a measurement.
{"formula": "ZnSi0.75Ge0.25N2", "space_group": "Pna2_1", "property": "random alloy", "of": {"alloy": "ZnSi1-xGexN2", "x": 0.25}, "method": {"name": "r²SCAN on a special quasirandom cell of 128 atoms, at 0 K and without the entropy of mixing; the gap is HSE06's without spin–orbit coupling, self-consistent on one k-point, plus what a dense mesh adds in the end members, and with degenerate band edges averaged", "program": "The DFT code, and icet 4.0 for the arrangement", "known_error": "In our tests on crystals other than halides to which it gave 4 to 6 eV, HSE06 missed 14 measured band gaps by 0.4 eV on average, nearly always too narrow, and 28 edges of absorption by as much, either way; in 15 alloys, mostly of tetrahedral semiconductors, its bowing was 0.2 eV off on average."}, "notes": ["The distances are means over each shared site's 4 nearest atoms.", "The formation energy is relative to hcp Zn, diamond Si, diamond Ge and N₂ molecules.", "Coordinates of k are in the reciprocal axes of the conventional cell."], "structure": {"cell": {"a": 5.287, "b": 6.296, "c": 5.063}, "sites": [["Zn", "4a", 0.0837, 0.1245, 0], [{"Si": 0.75, "Ge": 0.25}, "4a", 0.0736, 0.6252, 0.0009], ["N", "4a", 0.0581, 0.6017, 0.35], ["N", "4a", 0.1052, 0.1489, 0.4023]], "relaxed_in": "r²SCAN", "starting_structure": "one between the relaxed ZnSiN2 and ZnGeN2, both begun in the structure of ZnSiN2, which is a calculated one from the Materials Project"}, "values": {"band_gap_eV": 4.57, "band_gap_with_spin_orbit_eV": 4.57, "gap_type": "indirect", "valence_top_at": "zone-boundary point k = (0, 0.5, 0.5)", "conduction_bottom_at": "Γ", "least_direct_gap_eV": 4.68, "bowing_at_this_x_eV": 0.19, "end_members_gaps_in_this_structure_eV": {"ZnSiN2": 4.85, "ZnGeN2": 3.25}, "mixing_energy_meV_per_atom": 5.4, "interaction_parameter_eV_per_shared_site": 0.115, "formation_energy_eV_per_atom": -0.804, "density_g_per_cm3": 5.23, "volume_Å3_per_atom": 10.53, "volume_above_vegards_law_percent": 0.0, "mean_nearest_neighbour_distances_Å": {"Si–N": 1.75, "Ge–N": 1.85}}, "ground_state": {"method": "r²SCAN", "program": "dft", "energy_above_hull_meV_per_atom": 5}, "notes_on_the_results": {"notes": ["The bowing is of the gap from zone-boundary point k = (0, 0.5, 0.5) to Γ, which is 4.85 eV in ZnSiN2 and 3.84 in ZnGeN2.", "The structure is the supercell's average, in ZnSiN2's symmetry, and the atoms lie up to 0.11 Å from its sites. A learned potential took the relaxation's first steps, and DFT finished it."]}, "run_times": {"this_property": ["r²SCAN single point, 2 runs (16 atoms): 12 s (72 k-points, spin-polarised) and 28 s (240 k-points) on 4 vCPUs.", "r²SCAN relaxation (16 atoms, 72 k-points, 4 steps): 12 s on 4 vCPUs (Intel Xeon 6975P-C).", "r²SCAN single point with band energies (16 atoms, 72 k-points, bands at 93 k-points): 5 s on 16 vCPUs (AMD EPYC).", "r²SCAN single point with band energies, 3 runs (16 atoms, 72 k-points): from 6 s (bands at 17 k-points) to 11 s (bands at 10 k-points) on 4 vCPUs (AMD EPYC), summing to 24 s.", "The learned potential PET-MAD, first guess at the structure, which DFT may not use (16 atoms): 15 s on 4 vCPUs (AMD EPYC).", "r²SCAN single point, 4 runs (16 atoms): from 23 s (54 k-points, spin-polarised) to 49 s (64 k-points) on 4 vCPUs (Intel Xeon), summing to 2.0 min.", "r²SCAN relaxation (16 atoms, 54 k-points, 4 steps): 16 s on 4 vCPUs (Intel Xeon).", "r²SCAN relaxation (128 atoms, 2×2×2 k-mesh, 4 steps): 89 s on 16 vCPUs (Intel Xeon).", "r²SCAN single point with band energies, 2 runs: 12 s (16 atoms, 54 k-points, bands at 93 k-points) and 46 s (128 atoms, 1 k-point, bands at 5 k-points) on 16 vCPUs (Intel Xeon).", "r²SCAN single point with band energies, 3 runs (16 atoms, bands at 4 k-points): from 8 s (8 k-points) to 19 s (54 k-points) on 4 vCPUs (Intel Xeon), summing to 38 s.", "The learned potential PET-MAD, relaxations of the shaken end members, with the choice of their supercell (128 atoms): 50 s on 4 vCPUs (AMD EPYC).", "HSE06 single point with band energies, 4 runs (16 atoms, bands at 4 k-points): from 18 s (8 k-points) to 27 s (36 k-points) on 16 vCPUs, summing to 88 s.", "icet and the learned potential PET-MAD, search for a special quasirandom structure, and its relaxation to start DFT from (128 atoms): 45 s on 4 vCPUs (AMD EPYC).", "r²SCAN+SOC single point with band energies, 2 runs (16 atoms, 8 k-points, bands at 4 k-points): 16 to 61 s each on 4 vCPUs (Intel Xeon).", "HSE06 single point with unfolded bands (128 atoms, 1 k-point, bands at 4 k-points): 24 min on 16 vCPUs (Intel Xeon).", "Together these used 8.1 vCPU-hours.", "Its runs, timed or not, include those on its pure end members."]}}